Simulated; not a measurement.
{"formula": "InAlAs2", "space_group": "I-42d", "property": "self-trapping of a carrier as a small polaron", "of": {"carrier": "hole"}, "method": {"name": "r²SCAN+rVV10 supercell at one k-point, searched from several distortions in PBEsol, with the carrier's self-interaction avoided by taking its energy from an orbital of the distorted, neutral cell and its forces from a run with a twentieth of it", "program": "VASP 6.6.1, with our DFT code for the permittivities", "known_error": "In 34 cases in oxides and halides, of which only three were free holes, it agreed with measurement on whether a carrier traps itself."}, "notes": ["A starting distortion around a single atom was calculated for As and In, and for no other element.", "The remaining notes are on the crystal's structure and ground state.", "The gap in r²SCAN+rVV10 is typically 20 to 30% too narrow, by our tests."], "values": {"trapping_energy_eV": 0.0}, "structure": {"cell": {"a": 5.871, "c": 11.689}, "sites": [["In", "4a", 0, 0, 0], ["Al", "4b", 0, 0, 0.5], ["As", "8d", 0.2761, 0.25, 0.125]], "relaxed_in": "r²SCAN+rVV10", "starting_structure": "a calculated one from the Alexandria database"}, "ground_state": {"method": "r²SCAN+rVV10", "program": "our DFT code", "energy_above_hull_meV_per_atom": 0, "magnetic_order": "none"}, "notes_on_the_results": {"notes": ["The supercell has 48 atoms, and its images lie 11.0 Å apart. In that cell, at one mean-value k-point, away from Γ, VASP relaxed two starting distortions with PBEsol, in which none bound the hole, and then the likeliest of them with r²SCAN+rVV10. In r²SCAN+rVV10, at that k-point, the undistorted cell's highest filled orbital is 82% on As and 13% on In, counting only what lies within spheres about the atoms.", "No self-trapped hole was found. From the likeliest starting structure it spread too far to count as localised in both functionals, even when the forces that it exerts on the atoms were artificially increased. So the trapping energy is given as 0. A large polaron, wider than the cell, isn't ruled out.", "The remaining notes are on the crystal's structure and ground state.", "An estimate puts this formula's other structure higher. It rests on a stored DFT result in our DFT code's r²SCAN, shifted by a fit to the scale of our DFT code's r²SCAN+rVV10. Only the shift depends on a structure that a learned potential relaxed."]}, "run_times": {"this_property": ["Our DFT code, r²SCAN single point, 2 runs (8 atoms): 7 s (75 k-points) and 9 s (200 k-points) on 4 vCPUs (AMD EPYC).", "Our DFT code, r²SCAN single point with band energies, 2 runs (8 atoms, 75 k-points): 9 s (bands at 13 k-points) and 12 s (bands at 49 k-points) on 4 vCPUs (AMD EPYC).", "Our DFT code, r²SCAN DFPT Γ-point phonons, permittivity and Born charges with their ground state (8 atoms, 147 k-points, 8×8×8 k-mesh for the density and further k-points of its own for the field's response): 49 s on 16 vCPUs (AMD EPYC)."]}}